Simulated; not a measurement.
{"formula": "Tl2Cu2SnS4", "space_group": "Ibam", "property": "relaxed structure and ground state", "method": {"name": "BLYP", "program": "dft", "in_general": "The crystal is relaxed with density functional theory in a plane-wave PAW code, using BLYP, a GGA functional, with spin. DFT starts from a learned potential's guess (PET-MAD or PET-OMat) where that lies near the starting structure, and from the starting structure too where the guess goes far. A few collinear magnetic orders are tried wherever a moment survives, and the relaxation keeps the starting symmetry unless such an order lowers it. All this is at 0 K, for perfectly ordered crystals, without zero-point energy, spin–orbit coupling, a Hubbard U or long-range dispersion forces.", "caveats": ["Spin–orbit coupling, which is left out, may narrow or close this gap. In our tests on 202 insulators with thallium, pooled over methods from PBE and r²SCAN to hybrids and G₀W₀, it took 0.15 eV off the gap in the median, and up to 1.0."]}, "structure": {"cell": {"a": 5.534, "b": 12.009, "c": 14.156}, "sites": [["Tl", "8j", 0.2285, 0.3823, 0], ["Cu", "8g", 0, 0.2869, 0.25], ["Sn", "4a", 0, 0, 0.25], ["S", "16k", 0.2262, 0.1315, 0.1479]], "relaxed_in": "BLYP", "starting_structure": "a measured one from the Crystallography Open Database", "before_relaxation": {"space_group": "Ibam", "cell": {"a": 5.379, "b": 11.268, "c": 13.413}, "sites": [["Tl", "8j", 0.2345, 0.3784, 0], ["Cu", "8g", 0, 0.2809, 0.25], ["Sn", "4a", 0, 0, 0.25], ["S", "16k", 0.2309, 0.1283, 0.1415]]}}, "values": {"volume_Å3_per_atom": 26.13, "density_g_per_cm3": 5.53, "formation_energy_eV_per_atom": -0.342, "band_gap_eV": 0.48, "least_direct_gap_eV": 0.65, "magnetic_order": "none"}, "measured": ["Measured at 175 K: a = 5.379 Å, b = 11.268 Å and c = 13.413 Å (McGuire et al., Chemistry of Materials, 2005; COD 4000522). The relaxed volume is 15.7% larger. In the measured cell, the relaxed fractional coordinates put every atom within 0.10 Å of its measured place."], "notes_on_the_results": {"notes": ["Relaxed Tl₂Cu₂SnS₄: space group Ibam, 18 atoms in the primitive cell, 26.13 Å³ per atom, 5.53 g/cm³", "Neighbours: Tl has 8 S at 3.46 to 3.67 Å and 1 Tl at 3.79 Å [TlS₈ cube]. Cu has 4 S (2 at 2.31 and 2 at 2.67 Å, the nearest two 130° apart) and 2 Cu at 2.91 Å [CuS₄ tetrahedron, uneven bonds, angles 91 to 130°]. Sn has 4 S at 2.48 Å [SnS₄ tetrahedron, angles 101 to 119°]. S has 2 Cu at 2.31 and 2.67 Å, 1 Sn at 2.48 Å and 4 Tl at 3.46 to 3.67 Å. The shortest Cu–Sn distance is 3.44 Å and Tl–Cu 3.93 Å.", "Formation energy: −0.342 eV per atom, from hcp Tl (space group P6_3/mmc), fcc Cu (space group Fm-3m), grey Sn (space group Fd-3m) and orthorhombic S₈ (space group Fddd).", "Magnetism: no moments survive from a start with parallel spins.", "Band gap (BLYP): 0.48 eV, indirect, from a point near k = (0.36, 0, 0) to Γ. The least direct gap is 0.65 eV, at Γ. Spin–orbit coupling, which is left out, may narrow or close this gap. In our tests on 202 insulators with thallium, pooled over methods from PBE and r²SCAN to hybrids and G₀W₀, it took 0.15 eV off the gap in the median, and up to 1.0. Here k is in the reciprocal axes of the conventional cell."]}, "run_times": {"this_calculation": ["BLYP single point, 2 runs (18 atoms): 25 s (24 k-points, spin-polarised) and 30 s (96 k-points) on 4 vCPUs (Intel Xeon).", "BLYP relaxation, 2 runs (18 atoms): 7 s (81 k-points, 2 steps) and 15 s (72 k-points, 8 steps) on 16 vCPUs (AMD EPYC).", "BLYP single point with band energies (18 atoms, 72 k-points, bands at 72 k-points): 9 s on 16 vCPUs (AMD EPYC).", "BLYP single point with band energies (18 atoms, 72 k-points, bands at 12 k-points): 23 s on 4 vCPUs (Intel Xeon).", "Together these used 13 vCPU-minutes."]}}